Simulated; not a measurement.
{"step": "MoOI2* → MoI2* + O*", "face": "Mo(110)", "about": "Part of a network of reactions for the thermal atomic layer deposition of Mo on itself. The slab was cut from the crystal at rev-vdW-DF2's lattice (a = 3.149 Å), and is 6.7 Å thick, with its lowest 50% of atoms held. In rev-vdW-DF2's tests of this slab with Cl, CO and an adatom, a finer k-mesh than the energies' moved an energy of adsorption by up to 0.03 eV (1.5%), a wider cell (where the site was the same) by 0.02 eV (0.8%), and more held layers by 0.02 eV (0.9%), where the percentages are of those energies' mean size. ", "method": "Plane-wave PAW DFT in our DFT code. rev-vdW-DF2 made the structures and vibrations, from starts that learned potentials proposed, and r²SCAN+rVV10, optB88-vdW and RPBE are single points on those structures. optB88-vdW is close kin to rev-vdW-DF2, so their agreement shows little, and RPBE has no dispersion, so it binds large fragments too weakly. A star marks what is adsorbed. Each fragment is alone in its cell on a clean face, where a film that grows is crowded and rough. Energies are electronic, with no zero-point energy unless they say so. The slab is Mo64, with its lowest 32 atoms held, in a cell of 1.12 nm² by 22.5 Å, with a dipole correction. Its k-mesh is 2×2 shifted for structures and 3×3 for energies, which are extrapolated from a Gaussian smearing of 0.2 eV. Each energy had a search for lower electronic states. rev-vdW-DF2's also tested for a magnet, and the other methods have spin only where it found one. Wavenumbers are with the slab held still, so by the reduced mass the stretch of a bond to one of its atoms is too low, by up to about half where that atom is much the lighter. Reactants and products are each at their lowest found, and apart, from runs that aren't among those timed here. Atoms count as bonded within 1.22 times the sum of their covalent radii plus 0.1 Å, and hollows of different stacking aren't told apart.", "search": "The learned potential PET-MAD began 18 scans and 40 guesses with the bonds half made, and refined the lowest, which it also tried at 24 other places. Another learned potential climbed from 32 copies of the lowest tops. DFT tried 2 of the lowest paths, and a lower one may exist. Moves between sites and conformers are taken to be faster than the step. One calculator jumped between all these structures, which is the likely cause of any warning on its trajectory's energy.", "known_errors": ["Against 15 barriers of small molecules on Ru, Rh, Ir and NiAl, derived from measurements (three are those of functionals that match molecular beams, one of them RPBE), the mean absolute error was 0.41 eV (46% of the mean size) in rev-vdW-DF2, 0.50 (55%) in r²SCAN+rVV10, 0.35 (39%) in optB88-vdW and 0.16 (18%) in RPBE. On average rev-vdW-DF2 put the 7 from the gas 0.56 eV (77%) too low, the 5 splittings on the surface 0.29 eV (31%) too low and the 3 recombinations 0.28 eV (22%) too high. In rev-vdW-DF2, 29 differences between them of over 0.2 eV (0.87 on average) were 58% off, and 86% had the right sign. So rev-vdW-DF2 missed our pass mark (0.2 eV and 25%, with differences under 50% off and 85% right in sign). RPBE met it. Trends between faces are barely tested. No measured case had a halogen, a precursor or a large ligand, or was on Mo or a silicide.", "In all 26 whole reactions that were checked against tabulated enthalpies (of metal halides, carbonyls and RuO₄), all four methods put the way from the gaseous precursor to the film too far uphill, by a mean 1.6 to 1.9 eV a molecule (47% to 57% of the mean size). Their spread doesn't show this error, and how it's shared among the steps is unknown.", "A random 162 steps were searched again on PET-MAD alone, about three times as hard and from another seed. In rev-vdW-DF2 its top was over 0.1 eV lower (about 14% of a typical barrier) in 24, and that much higher in 11. Only 10 of the lower ones were converged saddles that lead to the products, and those were at most 0.5 eV lower.", "As a test of the program alone, VASP made r²SCAN+rVV10 single points on the same structures for 1099 steps of smaller fragments without spin. Its barriers differed from our DFT code's by a mean 0.004 eV (0.6% of their mean size), and by at most 0.03."], "outcome": "The top is a saddle that was converged on DFT's forces, with a negative curvature along its mode. DFT relaxations from its two sides gave the structures before and after it. Those could stop at 0.05 eV/Å, so either may be a shelf and no true minimum.", "top_above_the_reactants_eV": {"rev-vdW-DF2": 0.14, "r²SCAN+rVV10": 0.14, "optB88-vdW": 0.16, "RPBE": 0.1, "range": "0.06 eV, 44% of their mean size (0.02 eV without RPBE)"}, "reaction_energy_eV": {"rev-vdW-DF2": -0.53, "r²SCAN+rVV10": -0.52, "optB88-vdW": -0.53, "RPBE": -0.61, "range": "0.09 eV, 16% of their mean size (0.01 eV without RPBE)", "signs": "agree"}, "rates": {"about": "By transition-state theory, at kT/h over the highest in free energy of the top and the two sides, with no tunnelling, diffusion or count of equivalent paths. Where two fragments meet, a constant is per site, and is to be multiplied by both coverages. The adsorbate's atoms vibrate harmonically on a rigid slab, with imaginary modes and those under 50 cm⁻¹ raised to that, which understates the entropy of what is loosely bound.", "°C": [200, 300, 400], "forward": {"rev-vdW-DF2_zero_point_change_to_the_top_eV": -0.01, "rev-vdW-DF2_prefactor_over_the_top_at_300_°C_per_s": "3.1e+12", "log10_rate_constant_per_s": {"rev-vdW-DF2": [11.1, 11.4, 11.5], "r²SCAN+rVV10": [11.1, 11.4, 11.5], "optB88-vdW": [10.9, 11.2, 11.4], "RPBE": [11.5, 11.7, 11.8], "range": [0.6, 0.5, 0.4], "range_without_RPBE": [0.2, 0.2, 0.1]}}, "backward": {"rev-vdW-DF2_zero_point_change_to_the_top_eV": -0.01, "rev-vdW-DF2_prefactor_over_the_top_at_300_°C_per_s": "1.8e+12", "log10_rate_constant_per_s": {"rev-vdW-DF2": [5.2, 6.4, 7.3], "r²SCAN+rVV10": [5.3, 6.5, 7.4], "optB88-vdW": [5.1, 6.3, 7.2], "RPBE": [4.8, 6.1, 7.0], "range": [0.5, 0.4, 0.4], "range_without_RPBE": [0.2, 0.2, 0.2]}}}, "in_rev-vdW-DF2": {"apart": {"MoOI2*": "Mo to 4 Mo; I to 3 Mo (×2); O to 3 Mo", "MoI2*": "Mo to 4 Mo; I to 3 Mo (×2)", "O*": "O to 3 Mo"}, "along_the_path": {"before": {"eV_against_the_top_on_the_structures_mesh": -0.13, "parting_Mo1–O4_Å": 2.22, "bonded": "Mo to 4 Mo; I to 3 Mo (×2); O to 3 Mo"}, "top": {"eV_against_the_top_on_the_structures_mesh": 0.0, "parting_Mo1–O4_Å": 2.88, "bonded": "Mo to 4 Mo; I to 3 Mo (×2); O to 3 Mo"}, "after": {"eV_against_the_top_on_the_structures_mesh": -0.46, "parting_Mo1–O4_Å": 3.69, "bonded": "Mo to 4 Mo; I to 3 Mo (×2); O to 3 Mo"}}, "at_the_top": {"bonds_to_the_slab_Å": {"Mo1–Mo(s)": [2.4, 2.53, 2.55, 3.23], "I2–Mo(s)": [2.9, 2.93, 2.96], "I3–Mo(s)": [2.82, 2.9, 2.97], "O4–Mo(s)": [2.05, 2.08, 2.1]}, "own_bonds_Å": {"Mo1–I2": 2.85, "Mo1–I3": 3.27}, "bader_charge_e": -1.69, "bader_charges_e": {"Mo1": 0.22, "I2": -0.4, "I3": -0.4, "O4": -1.1}, "work_function_eV": {"clean": 4.84, "with_it": 4.17}, "d_band_centre_of_the_bonded_atoms_when_clean_eV": -0.21, "largest_move_of_a_slab_atom_Å": 0.14, "wavenumbers_cm-1": "13 50 54 62 96 101 113 144 203 277 345 447", "structure_Å": "Mo1 0.00 0.00 1.85; I2 -2.77 -0.30 2.45; I3 0.82 3.13 2.38; O4 2.82 -0.32 1.32; Mo(s) 1.38 -1.27 0.13; Mo(s) 0.42 1.44 -0.02; Mo(s) -1.31 -1.28 0.10; Mo(s) -2.31 1.35 0.04; Mo(s) -4.11 -1.20 0.05; Mo(s) -0.54 4.01 0.07; Mo(s) 2.32 3.85 0.01; Mo(s) 4.15 -1.29 0.06; Mo(s) 3.19 1.29 0.11"}}, "doubts": ["Some of these results are doubtful; see the notes after them."], "notes_on_the_results": {"doubts": ["On a rigid slab the saddle has no imaginary mode, so its lowest one is left out of the rates."]}, "run_times": ["a search for a fragment's poses with the learned potential PET-MAD (68 atoms): 349 s on 16 vCPUs (AMD EPYC).", "a search for a step's saddles with the learned potential PET-MAD (68 atoms): 413 s on 16 vCPUs (AMD EPYC).", "rev-vdW-DF2 search for a saddle and its ends in our DFT code, with the learned potential PET-MAD choosing the steps (68 atoms): 691 s on 16 vCPUs (AMD EPYC).", "rev-vdW-DF2 relaxation of a slab in our DFT code (64 atoms): 29 s on 16 vCPUs (AMD EPYC).", "rev-vdW-DF2 single point on a slab in our DFT code, with a search for lower electronic states, 3 runs (64 to 68 atoms): 19 to 312 s each on 16 vCPUs (AMD EPYC).", "r²SCAN+rVV10 single point on a slab in our DFT code, with a search for lower electronic states, 2 runs (64 to 68 atoms): 123 to 173 s each on 16 vCPUs (AMD EPYC).", "optB88-vdW single point on a slab in our DFT code, with a search for lower electronic states, 2 runs (64 to 68 atoms): 37 to 65 s each on 16 vCPUs (AMD EPYC).", "RPBE single point on a slab in our DFT code, with a search for lower electronic states, 2 runs (64 to 68 atoms): 32 to 44 s each on 16 vCPUs (AMD EPYC).", "searches for saddles and their ends with a learned potential, and not DFT (68 atoms): 13 s on one shared H100.", "rev-vdW-DF2 force constants of an adsorbate by finite differences in our DFT code (68 atoms): 336 s on 16 vCPUs (AMD EPYC)."]}